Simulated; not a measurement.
{"formula": "LaRh2Ga", "space_group": "Pmmn", "property": "orbital make-up of the electronic states", "method": {"name": "r²SCAN, with Löwdin's projections of the states", "program": "our DFT code", "known_error": "In our tests on 61 crystals, our DFT code and VASP agreed within 0.05 eV on a centre and 1 point on a share nine times in ten, but another choice of orbitals often changes a share by 10 to 60% of itself, and typically moves a centre by 0.1 eV, or by 0.3 for an early metal's d and 0.7 for a metal's p."}, "notes": ["Our DFT code projects the states on free atoms' orbitals, made orthogonal by Löwdin's method, and our own script averages over energy, so counts and shares are approximate.", "A shell's centre is the mean energy of the middle 80% of its filled states, over all its element's atoms, and its marks are the means around their 10% and 90% points. Its count includes its share of the bonds, so a formally empty shell has one too.", "Energies are from the Fermi level, and states are counted down to −12 eV, or −17 for La 5d, Ga 4s and Ga 4p. A shell may have gaps between its marks, so its centre is a mean and needn't be a level. Weight in a distant band can pull a mark far out, and the centre too.", "Densities of states are of both spins, and are converged to about 5%, except beside narrow peaks and in dips. Those at the Fermi level are averaged over about 0.1 eV, so beside a steep edge they take in its tail.", "The rest of the states lies in shells that aren't named, such as most elements' outer s, or in no orbital, as between the atoms. Most metals' empty p shells aren't projected on, so their neighbours' counts and shares take in part of that weight.", "The d shell of La is wide enough to take in part of the neighbours' states, so its weight in the filled states and at the Fermi level can be too high.", "The f shell of La is empty in the free atom, so its count is mixed in from other states, and its weight in the filled states and at the Fermi level depends much on the projection."], "values": {"filled_shells": {"La 5d": {"electrons_per_atom": 2.0, "centre_eV": -2.34, "lower_mark_eV": -5.4, "upper_mark_eV": -0.7}, "La 4f": {"electrons_per_atom": 0.2, "centre_eV": -1.68, "lower_mark_eV": -3.6, "upper_mark_eV": -0.5}, "Rh 4d": {"electrons_per_atom": 8.4, "centre_eV": -2.24, "lower_mark_eV": -3.9, "upper_mark_eV": -0.9}, "Ga 4s": {"electrons_per_atom": 1.2, "centre_eV": -7.08, "lower_mark_eV": -7.9, "upper_mark_eV": -3.2}, "Ga 4p": {"electrons_per_atom": 2.1, "centre_eV": -3.06, "lower_mark_eV": -5.6, "upper_mark_eV": -0.6}}, "states_at_the_fermi_level_per_eV_per_atom": 0.36, "mean_states_per_eV_per_atom_in_ranges_from_the_fermi_level": {"−1.5 to 0 eV": 1.13, "−0.3 to 0 eV": 0.33, "0 to 0.3 eV": 0.37, "0 to 1.5 eV": 0.55}, "shares_at_the_fermi_level_percent": {"Rh 4d": 35, "Ga 4p": 23, "La 5d": 20, "Ga 4s": 3, "La 4f": 3, "the rest": 15}, "states_at_the_fermi_level_per_eV_per_atom_of_its_element": {"La 5d": 0.29, "La 4f": 0.041, "Rh 4d": 0.25, "Ga 4s": 0.047, "Ga 4p": 0.33}}, "structure": {"origin_choice": 2, "cell": {"a": 4.216, "b": 6.152, "c": 5.99}, "sites": [["La", "2a", 0.25, 0.25, 0.1407], ["Rh", "4e", 0.25, 0.0245, 0.6584], ["Ga", "2b", 0.25, 0.75, 0.3409]], "relaxed_in": "r²SCAN", "starting_structure": "a calculated one from the Alexandria database"}, "ground_state": {"method": "r²SCAN", "program": "our DFT code", "energy_above_hull_meV_per_atom": 77, "magnetic_order": "none"}, "notes_on_the_results": {"notes": ["Within 1.5 eV of the Fermi level the density of states, per eV and atom and averaged over about 0.1 eV, is highest (1.98) at −1.35 eV. It stays above half of that from −2.12 to −0.68 eV, which reaches beyond those 1.5 eV. Within 1.5 eV of the Fermi level it is lowest (0.31) at −0.25 eV."]}, "run_times": {"this_property": ["Our DFT code, r²SCAN single point with density of states (8 atoms, 324 k-points, 1,936-point k-mesh for the density of states): 25 s on 16 vCPUs (AMD EPYC)."]}}